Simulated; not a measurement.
{"property": "adsorption energy beyond DFT", "adsorbate": "HCl", "adsorbate_name": "hydrogen chloride", "adsorbate_formula": "HCl", "surface": "bare bixbyite In₂O₃(111)", "series": ["Adsorption of the hydrides of Si, P, S and Cl on bare bixbyite In₂O₃(111), changing the element", "Adsorption of the hydrogen halides on bare bixbyite In₂O₃(111), changing the halogen", "Adsorption of chlorinating gases on bare bixbyite In₂O₃(111), changing the gas", "Adsorption of HCl on bare oxides, changing the oxide", "Adsorption of HCl on bixbyite In₂O₃(111), changing how the surface is ended"], "definition": "The energy of the slab with one adsorbate, less those of the relaxed clean slab and the free adsorbate, so that a negative one means binding. It has no zero-point, thermal or spin–orbit term.", "slab": "The slab was cut from the bulk crystal, with 3 trilayers, of which the lowest is held. Its back is bare and relaxed. Its cell has 72 O and 48 In, and one adsorbate on one side, which is 0.56 per nm².", "structures": "A value beyond DFT is from single points on r²SCAN+rVV10's lattice and structures, and not at its own minimum. The structure with the adsorbate is the lowest found in which it stays whole, from poses that learned potentials proposed. No atom of it is within bonding distance of the surface, and it has no ordinary hydrogen bond.", "methods": {"RPA": "Exact exchange and the RPA's correlation on PBEsol's orbitals, with PAW, cutoffs of 570 eV for the orbitals and 200 eV for the response, and the DFT code's own corrections for that cutoff and for the mesh. It takes the whole slab, without spin, in a cell 20 Å high, with the Γ point, and the free adsorbate in a box. rSE adds renormalised single excitations.", "the functionals": "Plane-wave PAW DFT, with a dipole correction and Gaussian smearing of 0.01 eV, extrapolated to none. r²SCAN+rVV10 relaxed the slabs at a cutoff of 570 eV with the Γ point. rev-vdW-DF2, RPBE-D3, HSE06-D3 and ωB97M-V are self-consistent single points on those structures, at 510 eV (570 for ωB97M-V). D3 is the dftd3 library's, with zero damping for RPBE and Becke–Johnson damping for HSE06. The free adsorbate is in a box, at Γ. The DFT code's cutoffs are the middle of a smooth edge, and its single points have its search for lower electronic states. The slab's runs have no spin, and that with the adsorbate was tested for a magnetic state."}, "known_errors": {"beyond DFT": "This sort of face and adsorbate is unchecked against measurements. Against 25 measured energies of small molecules on bare MgO, TiO₂ and ZnO, RPA+rSE erred by 0.15 eV (24%) on average, nearly all by binding too strongly, which met our marks; RPA erred by 0.09 eV (15%) on average, which met our marks; r²SCAN+rVV10 erred by 0.12 eV (20%) in the same cases. In 76 adsorptions on covalent faces, mostly weak ones (with a median of 0.4 eV), correcting a cluster to CCSD(T) moved RPA+rSE by 0.03 eV (6%) on average, and the RPA alone lay 0.09 eV (17%) from the result. In tests of convergence alone, a finer mesh or a higher response cutoff moved the RPA by 0.01 eV (1%) on average.", "the functionals": "Against 25 measured energies of small molecules on bare MgO, TiO₂ and ZnO, r²SCAN+rVV10 passed our check. It missed them by 0.12 eV on average (20% of their mean), always binding too strongly, and changes between like cases by 0.08 eV (23%). The other methods' errors in the energies were 9% in rev-vdW-DF2, 17% in RPBE-D3, 24% in HSE06-D3 and 19% in ωB97M-V. None of those adsorbates had Cl, so this case counts as unchecked. In 76 adsorptions of molecules on silicon and, less often, its oxide and nitride, mostly weak ones, the mean differences from our values corrected to CCSD(T) were 8% (0.05 eV) for r²SCAN+rVV10, 10% for rev-vdW-DF2, 12% for ωB97M-V, 15% for RPBE-D3 and 17% for HSE06-D3. In 70 random cases, two searches that were at least as thorough as this one differed by over 0.05 eV in five (by up to 1.2 eV, or about 50%), and in a sixth only one of them found a minimum with the molecule whole. So a lower structure is missed in a few per cent or more. In 25 cases, 1.3 to 2 times the area moved the energy by 0.02 eV on average (1%), and 0.19 at most. In 27 cases on nine crystalline faces, a slab half as thick again moved it by 0.01 eV on average (1%) and 0.08 at most, but on rutile TiO₂(110) the thickness moved it by up to 0.3 eV (12%)."}, "notes": ["In r²SCAN+rVV10 the search also met a lower product of a reaction, so the whole adsorbate is at best metastable."], "adsorption_energy_eV": {"RPA+rSE": -0.36, "RPA": -0.26, "r²SCAN+rVV10": -0.4, "rev-vdW-DF2": -0.31, "RPBE-D3": -0.29, "HSE06-D3": -0.37, "ωB97M-V": -0.4}, "agreement": "All the methods agree on the sign.", "parts_of_RPA+rSE_eV": {"without_correlation": 0.18, "RPA_correlation": -0.44, "single_excitations": -0.1}, "structure": {"about": "In Å, from the slab's nearest atom, with z along the outward normal.", "cell_ang": [[14.324, 0.0, 0.0], [-7.162, 12.405, 0.0], [0.0, 0.0, 25.0]], "adsorbate": ["Cl -0.58 -1.95 2.81", "H 0.17 -0.93 3.03"], "nearest_atoms_of_the_slab": ["O 0.00 0.00 0.00", "In -1.87 -0.94 0.08", "In 0.25 -4.23 0.44", "In 2.16 -0.71 0.27", "O -1.49 -4.95 1.40", "O -1.21 -2.94 -0.47", "O -3.50 -2.00 0.88", "O 2.26 1.27 0.90", "O 1.69 -2.74 -0.22", "In -3.08 -4.01 0.29"]}, "run_times": ["the RPA on PBEsol's orbitals, in the DFT code, 3 runs (2 to 122 atoms): 21 to 87 s each on one H200."]}